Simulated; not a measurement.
{"formula": "La2Bi2Ti3O12", "space_group": "I4/mmm", "property": "refractive index and optical absorption", "method": {"name": "r²SCAN by independent particles, moved to HSE06's gap, without excitons, local fields, phonons or spin–orbit coupling", "program": "dft", "known_error": "In our tests on 54 crystals with direct gaps over 1.2 eV, it missed the refractive index measured below the gap by 3% on average, while Abbe numbers were about a quarter too high, and absorption near the edge was often only half the measured."}, "notes": ["If p, d or f levels of Bi form a band edge, spin–orbit coupling mixes them, which can brighten a weak or forbidden transition, though not one that parity forbids, and can shrink the spread between polarisations. r²SCAN misplaces the f levels of La, so the transitions from or to them are unreliable.", "The onsets share the error of HSE06's gap. In our tests on 25 oxides of early transition metals to which it gave 2 to 4 eV, HSE06 missed the measured gap, mostly an edge of absorption, by 0.4 eV on average, and was usually too wide.", "Coordinates of k are in the reciprocal axes of the conventional cell."], "caution": "Some of these results are doubtful; see the notes after them.", "values": {"refractive_index_at_long_wavelengths": 2.3, "electronic_permittivity": 5.28, "refractive_index_at_589_nm": 2.37, "refractive_index_at_589_nm_by_polarisation": {"across c": 2.38, "along c": 2.35}, "birefringence_at_long_wavelengths": 0.026, "birefringence_at_589_nm": 0.032, "abbe_number": 26, "onset_of_direct_absorption_at_1_per_μm_eV": 4.16, "onset_above_band_gap_eV": 0.55, "onset_of_direct_absorption_at_10_per_μm_eV": 4.75, "direct_absorption_at_589_nm_per_μm": 0, "efficiency_of_an_ideal_solar_cell_0.5_μm_thick_by_direct_absorption_percent": 0.0}, "structure": {"cell": {"a": 3.824, "c": 32.897}, "sites": [["La", "4e", 0, 0, 0.4342], ["Bi", "4e", 0, 0, 0.2883], ["Ti", "2a", 0, 0, 0], ["Ti", "4e", 0, 0, 0.1293], ["O", "4c", 0, 0.5, 0], ["O", "4d", 0, 0.5, 0.25], ["O", "4e", 0, 0, 0.0588], ["O", "4e", 0, 0, 0.183], ["O", "8g", 0, 0.5, 0.1164]], "relaxed_in": "r²SCAN", "starting_structure": "a calculated one from the Materials Project"}, "ground_state": {"method": "r²SCAN", "program": "dft", "energy_above_hull_meV_per_atom": 2, "magnetic_order": "none"}, "notes_on_the_results": {"notes": ["Every transition is moved up by 1.10 eV, which makes the least direct gap 3.84 eV, as in HSE06. The band gap in HSE06 is 3.62 eV, and without phonons nothing is absorbed between the two.", "The transition across r²SCAN's least direct gap, at the zone-boundary point k = (0, 0, 1), is weak: its Kane energy 2|p|²/m is 0.28 eV, as a mean over polarisations (0.42 across c and 0.00 along c). That is summed over the 2 transitions within about 0.03 eV of the lowest. The first transition at that point whose mean Kane energy is 1 eV or more lies 0.61 eV higher.", "Direct absorption that is under 1 per μm, but can still matter in a thick piece, begins at the least direct gap of 3.84 eV.", "Some polarisation reaches 1 per μm at 4.14 eV, and at 4.62 eV all of them do, a spread of 0.48 eV. By axis, it is first reached at 4.14 eV across c and 4.62 eV along c. In between, the strongest absorption falls back to 1.6 per μm, at 4.39 eV.", "Up to 11 eV, the mean ε₂, smoothed, has peaks of 9.6 at 6.3 eV, 8.0 at 7.8 eV and 6.8 at 9.5 eV.", "Spin–orbit coupling, which is left out, narrows the least direct gap by 0.08 eV, and may move the onsets by as much.", "The remaining notes are on the crystal's structure and ground state.", "Without spin–orbit coupling, a wide gap in r²SCAN of an oxide of Bi is typically within about 10% of the measured edge of absorption."]}, "run_times": {"this_property": ["HSE06 single point with band energies (19 atoms, 49 k-points, bands at 6 k-points): 44 s on 16 vCPUs (AMD EPYC).", "r²SCAN single point with independent-particle optics, 2 runs (19 atoms, 81 k-points): 21 s (1 k-point for the optics, 69 empty bands) and 6.3 min (93 empty bands) on 4 vCPUs (AMD EPYC).", "Together these used 38 vCPU-minutes."]}}